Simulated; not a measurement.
{"formula": "MgCd2Se2S", "space_group": "Cmc2_1", "property": "second-order optical susceptibility", "method": {"name": "r²SCAN perturbation theory to third order, for the electrons at low frequency with the ions held, on the structure from r²SCAN+rVV10", "program": "The DFT code, with our own scripts for the figures over directions", "known_error": "In our tests on 17 crystals with gaps over 1.5 eV in r²SCAN, a main entry was typically 15% from the one measured with infrared light and at worst 3 times it, in NaNO₂, and small entries were far rougher."}, "notes": ["The response has local fields but no excitons, and keeps r²SCAN's own gap, which is about 2.0 eV on its k-mesh, though a mesh can miss the band edges.", "d is half of χ⁽²⁾, in Voigt's notation with x, y and z along a, b and c. Symmetry, and Kleinman's at low frequency, gives the entries that aren't listed, and all change sign in the inverted crystal.", "A powder's d is Kurtz and Perry's root mean square over orientations, which ignores phase matching. The largest d is a size, without its sign.", "Miller's ratio is the powder's d over the cube of the mean linear susceptibility.", "The remaining notes are on the crystal's structure and ground state.", "The gap in r²SCAN+rVV10 is typically 20 to 30% too narrow, by our tests."], "structure": {"cell": {"a": 12.679, "b": 7.286, "c": 6.844}, "sites": [["Mg", "4a", 0, 0.153, 0], ["Cd", "8b", 0.1608, 0.3266, 0.4818], ["Se", "8b", 0.1607, 0.327, 0.869], ["S", "4a", 0, 0.1538, 0.3571]], "relaxed_in": "r²SCAN+rVV10", "starting_structure": "a calculated one from the Alexandria database"}, "values": {"powder_d_pm_per_V": 6.88, "largest_d_with_pump_and_harmonic_polarised_alike_pm_per_V": 12.5, "light_polarised_for_that_d": "along c", "d_pm_per_V": {"d33": 12.5, "d32": -6.53, "d31": -6.18}, "refractive_indices_for_light_polarised": {"along a": 2.286, "along b": 2.286, "along c": 2.303}, "miller_ratio_pm_per_V": 0.089}, "ground_state": {"method": "r²SCAN+rVV10", "program": "dft", "energy_above_hull_meV_per_atom": 42, "magnetic_order": "none"}, "run_times": {"this_property": ["r²SCAN DFPT Raman tensors and χ⁽²⁾ with their ground state (12 atoms, 4×4×4 k-mesh, 150-point k-mesh for the density and further k-points of its own for the field's response): 4.0 min on 16 vCPUs (AMD EPYC)."]}}